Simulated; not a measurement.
{"property": "adsorption energy", "adsorbate": "BuOH", "adsorbate_name": "butanol", "adsorbate_formula": "C4H10O", "surface": "dried amorphous SiO₂, with strained, exposed Si and 1.4 free OH per nm²", "series": ["Adsorption of water and the alcohols, ROH, on dried amorphous SiO₂, with strained, exposed Si and 1.4 free OH per nm², changing the group R", "Adsorption of butyl compounds, BuX, on dried amorphous SiO₂, with strained, exposed Si and 1.4 free OH per nm², changing the head group X", "Adsorption of BuOH on amorphous SiO₂, changing how the surface is ended"], "definition": "The energy of the slab with one adsorbate, less those of the relaxed clean slab and the free adsorbate, so that a negative one means binding. It has no zero-point, thermal or spin–orbit term.", "method": "Plane-wave PAW DFT, with a dipole correction and Gaussian smearing of 0.01 eV, extrapolated to none. r²SCAN+rVV10 relaxed the slabs at a cutoff of 570 eV with the Γ point. rev-vdW-DF2, RPBE-D3, HSE06-D3 and ωB97M-V are self-consistent single points on those structures, at 510 eV (570 for ωB97M-V). D3 is the dftd3 library's, with zero damping for RPBE and Becke–Johnson damping for HSE06. The free adsorbate is in a box, at Γ, relaxed from a conformer that the learned potential OrbMol chose. The DFT code's cutoffs are the middle of a smooth edge, and its single points have its search for lower electronic states. The slab's runs have no spin, and that with the adsorbate was tested for a magnetic state.", "slab": "The slab was cut from a glass that the learned potential PET-MAD-S 1.6 quenched from the melt, and that r²SCAN+rVV10 relaxed to zero stress. Its lower part is held, and the cut bonds there are capped with H or OH. That potential chose which silanols to condense, and annealed the top, and r²SCAN+rVV10 then chose among several forms. Its cell has 58 O, 29 Si and 8 H, and one adsorbate on one side, which is 0.69 per nm².", "search": "The learned potential PET-MAD with D3 and another learned potential proposed poses from 240 starts and 48 further moves. DFT took a few steps in 10 trials, and went on to relax 5. The search was for the whole molecule, and didn't look for its reactions, whose products may lie much lower. Starts were put in contact, so a barrier may lie between the gas and a structure here.", "known_errors": "Against 14 measured energies of small molecules on hydroxylated silica, r²SCAN+rVV10 failed our check. It missed them by 0.51 eV on average (95% of their mean), mostly binding too strongly, and changes between like cases by 0.30 eV (326%). The other methods' errors in the energies were 83% in rev-vdW-DF2, 78% in RPBE-D3, 101% in HSE06-D3 and 93% in ωB97M-V. All but one of those cases set a powder against the best site of a small patch of glass, which has deep hollows and strained Si. They leave out additions across a Si–O bond, by a rule made after the first results. On quartz, the one crystal, r²SCAN+rVV10's error was 5%. In 76 adsorptions of molecules on silicon and, less often, its oxide and nitride, mostly weak ones, the mean differences from our values corrected to CCSD(T) were 8% (0.05 eV) for r²SCAN+rVV10, 10% for rev-vdW-DF2, 12% for ωB97M-V, 15% for RPBE-D3 and 17% for HSE06-D3. In 70 random cases, two searches that were at least as thorough as this one differed by over 0.05 eV in five (by up to 1.2 eV, or about 50%), and in a sixth only one of them found a minimum with the molecule whole. So a lower structure is missed in a few per cent or more. In 25 cases, 1.3 to 2 times the area moved the energy by 0.02 eV on average (1%), and 0.19 at most. In 27 cases on nine crystalline faces, a slab half as thick again moved it by 0.01 eV on average (1%) and 0.08 at most, but on rutile TiO₂(110) the thickness moved it by up to 0.3 eV (12%). ", "notes": ["This is one patch of 1.5 nm² of one glass, whose sites differ from each other and from other patches'. It has strained small rings, and hollows about 5 Å deep. Its two silanols are a vicinal pair, with no hydrogen bond. One top Si is strongly flattened, and may be unusually reactive.", "The energies here count from a higher, metastable form."], "in_r²SCAN+rVV10": {"geometry": {"about": "A bond here is a distance within 0.4 Å of the sum of two covalent radii, or 0.3 Å with H.", "binding": "Its O is bonded to 1 Si of the surface.", "bonds_to_the_surface": {"adsorbate O (which had bonds to 1 C and 1 H) to surface Si (which had bonds to 4 O)": {"ang": [1.82], "bond_index_ICOBI": [0.46]}}, "height_of_its_lowest_C_over_the_outermost_O_ang": -0.11, "its_most_changed_bonds_free_and_adsorbed_ang": {"C–O": [[1.427, 1.488]], "C–H": [[1.098, 1.086], [1.099, 1.089], [1.092, 1.095], [1.096, 1.099]]}, "angles_free_and_adsorbed_deg": {"at its bonded O": [[108.3], [112.1]]}, "largest_move_in_the_slab_but_for_H_ang": {"O": 0.39}, "shortest_distance_to_its_periodic_images_ang": 7.42}, "parts_of_the_energy_eV": {"straining_the_slab": 0.9, "straining_the_adsorbate": 0.14, "joining_the_two_in_those_shapes": -2.68}, "rVV10's_term_within_the_whole_eV": -0.37, "bader_charges_e": {"net_on_the_adsorbate's_atoms": 0.03, "at_its_closest_bonds_before_and_after": {"adsorbate O (which had bonds to 1 C and 1 H)": [-1.12, -1.26], "surface Si (which had bonds to 4 O)": [3.31, 3.34]}}, "dipole_of_the_free_adsorbate_debye": 1.44, "shift_of_the_vacuum_level_on_adsorption_eV": -0.89, "other_relaxed_structures": [{"binding": "No atom of it is within bonding distance of the surface. It donates 1 hydrogen bond and accepts 1 hydrogen bond. Within the slab 1 Si–O bond formed.", "energy_from_the_same_zero_eV": -1.0}], "structure": {"about": "In Å, from the slab's nearest atom, with z along the outward normal.", "cell_ang": [[12.048, 0.0, 0.0], [-0.184, 12.041, 0.0], [0.0, 0.0, 31.0]], "adsorbate": ["C 5.10 1.28 1.45", "C 3.60 1.20 1.23", "C 2.84 1.00 2.54", "C 1.34 1.04 2.43", "O 0.85 -0.10 1.61", "H 5.49 0.36 1.88", "H 5.63 1.45 0.51", "H 5.36 2.10 2.13", "H 3.36 0.40 0.53", "H 3.23 2.12 0.76", "H 3.16 0.06 3.03", "H 3.11 1.79 3.24", "H 0.84 0.94 3.39", "H 0.99 1.93 1.91", "H 1.50 -0.82 1.55"], "nearest_atoms_of_the_slab": ["Si 0.00 0.00 0.00", "O 0.98 -1.40 -0.41", "O -0.73 1.45 0.55", "O 3.16 -0.69 -1.91", "O 2.61 4.68 1.51", "O 4.75 1.40 -2.12", "O 0.99 0.95 -0.97", "O 5.66 -0.92 -1.11", "O -1.50 -0.85 0.12", "H 3.51 4.86 1.81", "Si 4.68 -0.24 -2.21", "O 7.69 -1.41 0.52", "O 8.80 1.08 0.49", "Si 2.13 -1.87 -1.47", "O 4.41 4.09 -1.69", "O 2.41 2.59 -2.51", "Si 6.44 -2.12 -0.34", "O -1.78 3.75 0.83", "Si -2.06 2.25 0.21", "Si 4.01 2.78 -2.61", "O 5.28 -3.01 0.49", "O 3.09 -3.07 -0.91", "Si 1.06 1.71 -2.38", "Si 8.94 -0.47 -0.07"]}}, "orbital_levels_from_the_vacuum_eV": {"about": "A thin slab's edges differ from a thick crystal's, and may be those of either face. An empty level within 1.2 eV of the vacuum is left out.", "r²SCAN+rVV10": {"clean_slab_over_the_whole_zone": {"highest_filled": -8.0, "lowest_empty": -2.19}, "free_adsorbate": {"highest_filled": -6.48}, "with_the_adsorbate_on_the_mesh": {"highest_filled": -6.77, "lowest_empty": -1.36, "shares_of_those_on_the_adsorbate": [0.01, 0.13]}}, "HSE06": {"clean_slab_over_the_whole_zone": {"highest_filled": -8.93, "lowest_empty": -2.01}, "free_adsorbate": {"highest_filled": -7.42}, "with_the_adsorbate_on_the_mesh": {"highest_filled": -7.67, "lowest_empty": -1.21, "shares_of_those_on_the_adsorbate": [0.01, 0.19]}}}, "runs_below": "They are those on the slab with its adsorbate, and any that ran out of memory. The references' had like inputs, and are left out with their warnings. The first steps were stopped after six on purpose, which the DFT code can call a failure.", "run_times": ["relaxations with a learned potential, and not DFT (110 atoms): 19 s on one shared H100.", "search for poses with the learned potential PET-MAD-S 1.6.0 and D3 (110 atoms): 1,396 s on 16 vCPUs (AMD EPYC).", "r²SCAN+rVV10 first steps from several poses in the DFT code, 3 runs (110 atoms): 122 to 282 s each on 8 vCPUs (AMD EPYC).", "r²SCAN+rVV10 relaxation, 5 runs (110 atoms): 108 to 237 s each on 8 vCPUs (Intel Xeon).", "r²SCAN+rVV10 single point, 3 runs (110 atoms): 76 to 281 s each on 8 vCPUs (AMD EPYC, Intel Xeon).", "rev-vdW-DF2 and RPBE single points (110 atoms): 50 s on 8 vCPUs (Intel Xeon).", "HSE06 single point (110 atoms): 214 s on 8 vCPUs (AMD EPYC).", "ωB97M-V single point (110 atoms): 710 s on 8 vCPUs (AMD EPYC)."]}